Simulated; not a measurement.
{"formula": "V4Mo4Cr", "space_group": "I4/mmm", "property": "relaxed structure and formation energy", "method": {"name": "r²SCAN", "program": "dft", "known_error": "On magnetic metals in our tests, it missed measured formation enthalpies by 0.08 eV per atom and volumes by 2% on average. Its competing phases and elements may have used any of our builds. Put on one zero, their energies agreed within 0.13 meV per atom in nine of ten, but about one magnetic run in fifty ended in another state."}, "notes": ["A learned potential took the relaxation's first steps, and DFT finished it. No distortion of lower symmetry was looked for, except any that an order of spins or orbitals brings, so the crystal may be unstable against one.", "The hull is built from a list of measured and predicted phases of these elements, in the same method. Most of those were relaxed by a learned potential and then loosely by DFT, which in a few left the potential's cell as it was.", "In our tests the cohesive energies of 22 transition metals missed by 0.4 eV per atom on average, and a compound carries its elements' errors in proportion.", "The states at the Fermi level are averaged over about 0.1 eV.", "The formation energy is relative to bcc V, bcc Mo and antiferromagnetic bcc Cr.", "Our list of phases has no other structure of this formula, so none was compared.", "r²SCAN puts the magnetic metals Cr, Fe and Co too low in energy beside many of their compounds, so one that has been made can seem unstable, most of all where that element is among its competing phases. In our tests, the formation energies of CoSb, Co₂P, Zr₂Co, HfCo₂, FeGe, FeSi and Cr₃Si lay about 0.1 to 0.2 eV per atom above measured ones, but those of Pt's alloys with Cr or Fe (CrPt₃, FePt, FePt₃ and Fe₃Pt) lay about as far below.", "r²SCAN can give a metal moments that are too large, or that the real one lacks, and can choose the wrong order."], "caution": "Some of these results are doubtful; see the notes after them.", "values": {"formation_energy_eV_per_atom": -0.07, "energy_above_hull_meV_per_atom": 46, "cohesive_energy_eV_per_atom": 5.04, "band_gap_eV": 0.0, "states_at_fermi_level_per_eV_per_atom": 0.67, "unenhanced_sommerfeld_coefficient_mJ_per_K2_per_mol_of_atoms": 1.59, "density_g_per_cm3": 8.36, "volume_Å3_per_atom": 14.12, "magnetic_order": "ferrimagnetic", "kind_of_order_is_decided_in_this_method": false, "net_moment_μB_per_formula_unit": 0.02, "dimensions_of_bonding": 3, "is_polar": false, "nearest_neighbours_Å": {"V–Cr": 2.6, "V–Mo": 2.61}, "neighbours": {"V": "2 Cr at 2.60 Å, 6 Mo (4 at 2.61 and 2 at 3.07 Å) and 6 V (2 at 2.71, 2 at 2.98 and 2 at 3.05 Å)", "Mo": "6 V (4 at 2.61 and 2 at 3.07 Å), 7 Mo (4 at 2.69, 2 at 3.05 and 1 at 3.14 Å) and 1 Cr at 2.99 Å", "Cr": "8 V at 2.60 Å, 4 Mo at 2.99 Å and 2 Cr at 3.05 Å"}, "lowest_mixture_of_other_formulas": [{"formula": "VMo", "space_group": "Pm-3m", "share_of_atoms": 0.889, "formation_energy_eV_per_atom": -0.13, "structure_is_from": "OQMD"}, {"formula": "Cr", "share_of_atoms": 0.111}], "energy_above_that_mixture_meV_per_atom": 46}, "structure": {"cell": {"a": 9.123, "c": 3.055}, "sites": [["V", "8h", 0.3368, 0.3368, 0], ["Mo", "8i", 0.3279, 0, 0], ["Cr", "2a", 0, 0, 0]], "relaxed_in": "r²SCAN", "before_relaxation": {"source": "a calculated one from the Alexandria database", "space_group": "I4/mmm", "cell": {"a": 9.17, "c": 3.062}, "sites": [["V", "8h", 0.338, 0.338, 0], ["Mo", "8i", 0.3278, 0, 0], ["Cr", "2a", 0, 0, 0]]}}, "notes_on_the_results": {"notes": ["The magnetic order is undecided, since the lowest states are too close to rank with confidence."]}, "run_times": {"relaxation_and_ground_state": ["The learned potential PET-OMat, first guess at the structure, which DFT may not use (9 atoms): 13 s on 4 vCPUs (AMD EPYC).", "r²SCAN single point, 4 runs (9 atoms, spin-polarised): from 54 s (81 k-points) to 93 s (320 k-points, light settings) on 4 vCPUs (AMD EPYC), summing to 4.7 min.", "r²SCAN relaxation, 6 runs: from 9 s (9 atoms, 375 k-points, 5 steps) to 3.5 min (36 atoms, 320 k-points, spin-polarised, 5 steps) on 16 vCPUs (AMD EPYC), summing to 6.6 min.", "r²SCAN single point, 5 runs: from 9 s (9 atoms, 375 k-points, light settings) to 46 s (18 atoms, 160 k-points, spin-polarised, light settings) on 4 vCPUs (AMD EPYC), summing to 96 s.", "r²SCAN single point, 12 runs (spin-polarised): from 12 s (18 atoms, 160 k-points, light settings) to 91 s (36 atoms, 80 k-points, light settings) on 16 vCPUs (AMD EPYC), summing to 7.5 min.", "r²SCAN single point with band energies (9 atoms, 1,280 k-points, bands at 176 k-points, spin-polarised): 23 s on 16 vCPUs (AMD EPYC).", "Together these used 4.3 vCPU-hours."]}}